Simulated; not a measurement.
{"formula": "CrWO4", "space_group": "P2_1/c", "property": "a calculation that gave no result", "of": {"calculation": "magnetocrystalline anisotropy", "settings": {"functional": "r2SCAN", "self-consistent": false}}, "method": {"name": "magnetocrystalline anisotropy, for the crystal as relaxed in r²SCAN+U (U = 1 eV on Cr and 3 eV on W)", "program": "dft"}, "notes": ["The remaining notes are on the crystal's structure and ground state.", "The gap in r²SCAN+U may be too narrow, but a U on Mo or W can also open a gap in a crystal that is really a metal.", "The magnetic orders were compared without spin–orbit coupling, which is strong on W, and can change which is lowest.", "r²SCAN+U can choose the wrong magnetic order, or give one to a crystal that really has none."], "structure": {"cell": {"a": 5.51, "b": 4.559, "c": 5.533, "beta": 112.28}, "sites": [["Cr", "2a", 0, 0, 0], ["W", "2d", 0.5, 0, 0.5], ["O", "4e", 0.1564, 0.1909, 0.3491], ["O", "4e", 0.3494, 0.6994, 0.6507]], "relaxed_in": "r²SCAN+U (U = 1 eV on Cr and 3 eV on W)", "starting_structure": "a calculated one from the Alexandria database"}, "ground_state": {"method": "r²SCAN+U", "program": "dft", "energy_above_hull_meV_per_atom": 34, "magnetic_order": "ferromagnetic"}, "notes_on_the_results": {"notes": ["The anisotropy is not settled, since the spins' response to spin–orbit coupling comes out unstable. An unstable response may be the method's fault, or the calculated collinear order may be no minimum.", "The remaining notes are on the crystal's structure and ground state.", "The crystal lies 34 meV per atom above another structure of this formula, one from the Materials Project in space group Cmmm."]}, "run_times": {"this_calculation": ["r²SCAN single point with force-theorem magnetic anisotropy, stopped by an error, 3 runs (12 atoms, 126 k-points, spin-polarised): 23 to 52 s each on 16 vCPUs, summing to 1.8 min."]}}